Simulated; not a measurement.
{"formula": "Bi2MgO6", "space_group": "P4_2/mnm", "property": "thermal expansion", "method": {"name": "the quasi-harmonic approximation to first order (Grüneisen's relation), by finite displacements in r²SCAN", "program": "The DFT code for the forces and stresses, with our own scripts for the phonons and their sums", "known_error": "In our test of r²SCAN on 31 insulators without moments, mostly simple and all bonded in three dimensions, the mean coefficient near 300 K was typically 9% from the measured one, and nine in ten were within 20%, while the seven whose axes were compared, all uniaxial, were typically 1 × 10⁻⁶/K off along an axis and 4 at worst, which a crystal that expands more may exceed."}, "notes": ["The phonons are frozen waves at 3 special wavevectors, in supercells of up to 36 atoms, with the crystal pulled and pushed by up to 0.8%.", "The modes and the stiffness are kept as at 0 K, so above 300 K a real crystal's coefficient usually rises further than these do.", "The full quasi-harmonic approximation, which lets the crystal soften as it swells and here, as a simplification, takes each frequency as a straight line in the strain, is no surer than the first order.", "The listed modes are at the volume of 0 K, and their Grüneisen parameters are for pressure from all sides. A single mode's is less sure than a group's, above all at a low frequency.", "Left out are defects, melting and other changes of phase, and any anharmonicity beyond the modes' shift with strain.", "A mean coefficient is over the directions, and at one temperature unless a range is named. The bulk moduli are Reuss's bound. Those at 0 and 300 K are the static lattice's at those temperatures' volumes, so they have only the softening that comes from swelling. The modes are grouped by frequency, and their Grüneisen parameters are weighted by heat capacity. Those, the thermal pressures and any compliances are at the volume of 0 K with zero-point motion, and the mean coefficient is the thermal pressure over three times the modulus there.", "The vibrations are calculated without spin–orbit coupling, which can shift them with such heavy atoms.", "The remaining notes are on the crystal's structure and ground state.", "The ground state's two gaps alone don't show whether spin–orbit coupling has inverted the bands."], "caution": "The crystal's structure or ground state is in some doubt; see the notes after the results.", "structure": {"cell": {"a": 4.843, "c": 9.762}, "sites": [["Bi", "4e", 0, 0, 0.333], ["Mg", "2a", 0, 0, 0], ["O", "4f", 0.3035, 0.3035, 0], ["O", "8j", 0.3075, 0.3075, 0.3344]], "relaxed_in": "r²SCAN", "starting_structure": "a calculated one from the Materials Project"}, "values": {"mean_linear_expansion_at_300_K_1e-6_per_K": 5.8, "expansion_by_axis_at_300_K_1e-6_per_K": {"a": 5.4, "b": 5.4, "c": 6.6}, "thermal_pressure_by_axis_at_300_K_MPa_per_K": {"a": 2.2, "b": 2.2, "c": 3.0}, "compliances_at_0_K_per_TPa": {"S11 + S12": 4.64, "S13": -1.6, "S33": 4.57}, "mean_linear_expansion_by_temperature_1e-6_per_K": {"100 K": 1.3, "200 K": 4.0, "300 K": 5.8, "400 K": 6.7, "500 K": 7.2, "700 K": 7.8, "1000 K": 8.1, "1300 K": 8.2}, "mean_linear_expansion_from_300_to_1000_K_1e-6_per_K": 7.5, "fully_quasi_harmonic_expansion_at_300_K_1e-6_per_K": 5.9, "mean_gruneisen_parameter_at_300_K": 0.92, "mean_frequency_by_third_of_the_modes_cm-1": {"lowest": 140, "middle": 328, "highest": 554}, "gruneisen_parameter_by_third_of_the_modes": {"lowest": 0.2, "middle": 1.3, "highest": 1.6}, "part_of_mean_expansion_by_third_of_the_modes_1e-6_per_K": {"lowest": 0.7, "middle": 2.7, "highest": 2.4}, "thermal_pressure_at_300_K_MPa_per_K": 2.3, "zero_point_swelling_percent_of_volume": 0.77, "volume_at_300_K_Å3_per_atom": 12.85, "density_at_300_K_g_per_cm3": 7.73, "static_bulk_modulus_GPa": 139, "bulk_modulus_at_0_K_GPa": 134, "bulk_modulus_at_300_K_GPa": 133, "heat_capacity_at_constant_pressure_at_300_K_J_per_K_mol_atoms": 19.6, "specific_heat_at_300_K_J_per_g_K": 0.328, "calculated_wavevectors": [{"at": "Z", "percent_of_zone": 25.0, "modes_as_cm-1_and_gruneisen_parameter": [[47, 0.7], [47, 0.7], [47, 0.4], [47, 0.4], [96, 1.0], [96, 1.0], [115, -3.2], [115, -3.2], [125, -0.6], [125, -0.6], [158, 0.9], [158, 0.9], [183, 0.77], [183, 0.77], [195, 0.01], [195, 0.01], [207, 0.3], [207, 0.3], [224, -0.01], [224, -0.01], [230, 0.38], [230, 0.38], [266, 1.9], [266, 1.9], [291, 2.96], [291, 2.96], [313, 0.58], [313, 0.58], [323, 1.22], [323, 1.22], [425, 1.64], [425, 1.64], [436, 1.69], [436, 1.69], [476, 1.42], [476, 1.42], [482, 1.47], [482, 1.47], [520, 2.03], [520, 2.03], [522, 1.36], [522, 1.36], [525, 1.85], [525, 1.85], [538, 1.73], [538, 1.73], [566, 1.57], [566, 1.57], [580, 1.51], [580, 1.51], [612, 1.42], [612, 1.42], [662, 1.6], [662, 1.6]]}, {"at": "R", "percent_of_zone": 50.0, "modes_as_cm-1_and_gruneisen_parameter": [[86, 0.6], [86, 0.6], [101, 0.0], [101, 0.0], [113, 1.1], [113, 1.1], [121, 1.0], [121, 1.0], [150, 0.3], [150, 0.3], [153, 1.4], [153, 1.4], [177, 0.17], [177, 0.17], [183, -0.47], [183, -0.47], [206, 0.26], [206, 0.26], [226, 0.06], [226, 0.06], [250, 1.3], [250, 1.3], [264, 1.68], [264, 1.68], [278, 0.53], [278, 0.53], [301, 1.62], [301, 1.62], [343, 1.31], [343, 1.31], [420, 1.7], [420, 1.7], [429, 1.81], [429, 1.81], [439, 1.62], [439, 1.62], [456, 1.29], [456, 1.29], [470, 1.47], [470, 1.47], [480, 1.37], [480, 1.37], [544, 1.57], [544, 1.57], [558, 1.61], [558, 1.61], [562, 1.45], [562, 1.45], [616, 1.58], [616, 1.58], [645, 1.68], [645, 1.68], [657, 1.62], [657, 1.62]]}, {"at": "A", "percent_of_zone": 25.0, "modes_as_cm-1_and_gruneisen_parameter": [[63, -1.5], [63, -1.5], [69, -0.2], [69, -0.2], [107, -0.6], [107, -0.6], [120, 0.7], [120, 0.7], [141, 0.9], [141, 0.9], [180, 0.81], [180, 0.81], [195, -0.09], [195, -0.09], [205, -0.3], [205, -0.3], [209, 0.52], [209, 0.52], [209, -0.17], [209, -0.17], [231, 1.42], [231, 1.42], [239, 0.39], [239, 0.39], [295, 1.66], [295, 1.66], [318, 2.49], [318, 2.49], [343, 1.07], [343, 1.07], [430, 1.69], [430, 1.69], [444, 1.73], [444, 1.73], [446, 1.3], [446, 1.3], [462, 1.47], [462, 1.47], [479, 1.36], [479, 1.36], [481, 1.43], [481, 1.43], [521, 1.95], [521, 1.95], [532, 1.77], [532, 1.77], [542, 1.65], [542, 1.65], [618, 1.35], [618, 1.35], [653, 1.54], [653, 1.54], [664, 1.55], [664, 1.55]]}]}, "ground_state": {"method": "r²SCAN", "program": "dft", "energy_above_hull_meV_per_atom": 14, "magnetic_order": "none"}, "notes_on_the_results": {"notes": ["As a check, a set that samples the zone more coarsely (2 special wavevectors, in supercells of up to 36 atoms) gives a mean coefficient of 5.8 × 10⁻⁶/K and a mean Grüneisen parameter of 0.92, both at 300 K. Along an axis the two sets' coefficients differ by up to 0.3 × 10⁻⁶/K. Both sets were chosen by the learned potentials PET-OMAD and PET-MAD, which give 4.8 and 7.3 × 10⁻⁶/K for the mean coefficient at 300 K, on structures that the potentials relaxed and DFT didn't.", "In the coarser set of wavevectors, the Grüneisen parameters of the groups of modes differ by up to 0.02, and their mean frequencies by up to 2%.", "Modes with a negative Grüneisen parameter cancel 9% of what the rest adds to the mean coefficient. In the coarser set that share is 8%.", "In DFT the crystal has no imaginary mode at the wavevectors that were calculated for these numbers, near the volume that zero-point motion gives it. The electrons are smeared by 0.25 eV, which can hide an instability that comes from states near the Fermi level. The crystal is stable throughout the zone in the learned potentials PET-OMAD, PET-MAD and PET-OMat, on structures that the potentials relaxed and DFT didn't.", "A separate calculation of its harmonic spectrum, by frozen waves, found no imaginary mode at its own wavevectors.", "The remaining notes are on the crystal's structure and ground state.", "In r²SCAN, a gap as narrow as this crystal's is often half the real one, or less."]}, "run_times": {"this_property": ["The learned potential PET-OMAD, relaxation, and quasi-harmonic phonons in supercells (18-atom unit cell): 3.7 min on 4 vCPUs (AMD EPYC).", "The learned potential PET-MAD, relaxation, and quasi-harmonic phonons in supercells (18-atom unit cell): 4.8 min on 4 vCPUs (AMD EPYC).", "The learned potential PET-OMat, relaxation, and quasi-harmonic phonons in supercells (18-atom unit cell): 3.6 min on 4 vCPUs (AMD EPYC).", "r²SCAN single point, 18 runs (18 atoms, 192 k-points): from 15 s to 22 s (527 eV cutoff) on 4 vCPUs (AMD EPYC), summing to 5.8 min.", "r²SCAN single point, 72 runs (36 atoms): from 24 s (64 k-points) to 49 s (72 k-points, 525 eV cutoff) on 16 vCPUs (AMD EPYC), summing to 40 min.", "Together these used 12 vCPU-hours."]}}